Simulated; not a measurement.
{"formula": "MgTe", "space_group": "Pmmn", "property": "spin–orbit splittings at the band edges", "method": {"name": "r²SCAN with spin–orbit coupling", "program": "dft", "known_error": "In our tests on 11 semiconductors with no atom heavier than tellurium, r²SCAN's split-off energies were typically 5% under the measured ones (in Carrier and Wei, arXiv:cond-mat/0403409), while its gaps are usually too narrow, and its spin splittings have had only one test against measurement (Sakano et al., arXiv:1205.3005)."}, "notes": ["The bands, and so the gap, were made self-consistent with spin–orbit coupling, with no atom moved.", "The crystal has an inversion, which with time reversal keeps every level twofold, so no band's spins are split.", "The remaining notes are on the crystal's structure and ground state.", "The gap in r²SCAN+rVV10 is typically 20 to 30% too narrow, by our tests.", "With spin–orbit coupling a gap in r²SCAN+rVV10 is usually too narrow, so it needn't be nearer the real one than the gap without."], "caution": "The crystal's structure or ground state is in some doubt; see the notes after the results.", "structure": {"origin_choice": 2, "cell": {"a": 4.537, "b": 14.079, "c": 6.589}, "sites": [["Mg", "2a", 0.25, 0.25, 0.0565], ["Mg", "4e", 0.25, 0.5986, 0.4511], ["Te", "2b", 0.25, 0.75, 0.1831], ["Te", "4e", 0.25, 0.0892, 0.3012]], "relaxed_in": "r²SCAN+rVV10", "starting_structure": "a calculated one from the Alexandria database"}, "values": {"r²SCAN_gap_without_the_coupling_eV": 3.07, "r²SCAN_gap_with_the_coupling_eV": 2.87, "valence_top_at": "Γ", "conduction_bottom_at": "Γ", "valence_spin_splitting_meV": 0, "valence_spin_splitting_coefficient_α_eV_Å": 0, "conduction_spin_splitting_meV": 0, "conduction_spin_splitting_coefficient_α_eV_Å": 0}, "measured": ["Measured on MgTe (phase not stated): band gap 3.5 eV (approximate value).", "Measured on MgTe (F-43m): band gap 3.6 eV.", "Measured on MgTe (phase not stated): band gap 3.49 eV."], "ground_state": {"method": "r²SCAN+rVV10", "program": "dft", "energy_above_hull_meV_per_atom": 75, "magnetic_order": "none"}, "notes_on_the_results": {"notes": ["Without the coupling, neither edge is a threefold level that lies clear of the other bands, so no split-off energy is given.", "The remaining notes are on the crystal's structure and ground state.", "The crystal lies 75 meV per atom above another structure of this formula, a measured one (COD 1538744) in space group P6_3mc."]}, "run_times": {"this_property": ["r²SCAN single point, 2 runs (12 atoms): 9 s (24 k-points) and 18 s (100 k-points) on 4 vCPUs (AMD EPYC).", "r²SCAN single point with band energies (12 atoms, 24 k-points, bands at 57 k-points): 9 s on 16 vCPUs (AMD EPYC).", "r²SCAN single point with band energies (12 atoms, 24 k-points, bands at 4 k-points): 9 s on 4 vCPUs (AMD EPYC).", "r²SCAN+SOC single point with band energies (12 atoms, 24 k-points, with a search for the band edges over many further k-points): 12 s on 16 vCPUs (AMD EPYC).", "Together these used 8.0 vCPU-minutes."]}}